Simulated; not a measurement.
{"molecule": "GaH3(NHMe2)", "what": "The cross section and rate for the ionisation of (dimethylamine)trihydridogallium by electrons, with its polarisability, in the gas", "formula": "C2H10GaN", "ligands": {"NHMe2": "dimethylamine"}, "about": "Each species is calculated as one molecule in vacuum, in its lowest form found. Molecules are chosen to fill series, and some have never been made.", "series": ["The ions of MH3(NHMe2), in the gas", "The ions of Ga(NHMe2)X3, in the gas", "The ions of GaH3L (L neutral), in the gas"], "method": {"structure": "The lowest form found of the neutral, a singlet, from starts that the learned potential OrbMol-v2 proposed. It was relaxed in ωB97X-D3(BJ), in PySCF.", "cross_section": "The binary-encounter-Bethe (BEB) model of Kim and Rudd (Phys. Rev. A 50, 3954), a formula with no fitted constant, on the binding and kinetic energies of Hartree–Fock orbitals from PySCF 2.15.1. Those are in def2-TZVP. The level with the largest share (100%) of the orbital that ωB97X-D3(BJ)'s ion lacks is moved to ωB97M-V's vertical ionisation energy, as is any that lies above that, and the others keep Hartree–Fock's energies, which are often too deep. The rates depend strongly on those levels, so they're rougher than the peak. It's the total over all the ions that a collision gives, but leaves out excitation followed by autoionisation. Orbitals of like energies are listed together. Atoms beyond Ne have that basis uncontracted, and SBKJC core potentials, after Huo and Kim (Chem. Phys. Lett. 319, 576). Ionisation from those cores is left out.", "on_G₀W₀'s_levels": "The same sum, on ωB97X-D3(BJ)'s orbitals in that basis, with their binding energies from PySCF's G₀W₀ (density-fitted, by analytic continuation), and with no level moved. Each estimates a band of the photoelectron spectrum, without spin–orbit coupling, though beyond about 20 eV a real band often breaks up into satellites. Levels that DFT puts deeper than 40 eV only keep DFT's energies, and are marked so. A level's make-up is Löwdin's, in the free atoms' orbitals.", "dipole_and_polarisability": "ωB97M-V without its VV10 term, in PySCF, with all electrons in x2c-TZVPPall and diffuse functions. The polarisability is the electronic part alone, from the dipole in small static fields."}, "checks_against_measurements": ["On 13 measured peak cross sections of main-group molecules (etchants, CO2 and halides of Si, Ga, Ge and Sn), BEB on Hartree–Fock's levels is off by a mean of 1.54 Å² (20.6%), and it misses the limits that were set beforehand (20% in values, 50% in their differences, and 85% of those with the right sign). Its mean signed error is -9.8%, and its largest is 3.71 Å². Its differences between related molecules are 38% off, and 10 of the 11 that are clearly not zero have the right sign. On those 13, BEB on G₀W₀'s levels is off by 22.7%, and misses the limits too. On 7 more (alcohols, oxides of nitrogen and C2H2), which are too few to judge, the two are off by 12.5% and 20.6%, or 16.1% and 19.5% with a rough value for SiMe4.", "The rates, and the cross sections away from the peak, aren't checked.", "On 240 measured photoelectron bands up to 20 eV, of 50 small closed-shell molecules with no metal (matched in order), G₀W₀ is off by a mean of 0.24 eV (1.6%) and at most 1.0 eV, which passes the limit of 3% that was set beforehand. On 58 measured first bands of closed shells, many with heavy atoms, G₀W₀ is off by a mean of 0.15 eV (1.3%) and at most 0.5 eV, which passes the limit of 3% that was set beforehand. Radicals' aren't checked.", "On 16 measured polarisabilities (of hydrides, halides, three metallocenes and OsO4), ωB97M-V is off by a mean of 0.31 Å³ (3.6%), which passes the limit of 6% that was set beforehand, as do its trends. It had no case like this one, so this counts as unchecked."], "vertical_ionisation_energy_eV": {"ωB97M-V": 9.85, "PBE0-D3(BJ)": 9.61, "r²SCAN-D4": 9.53, "B2GP-PLYP-D3(BJ)": 9.76, "CCSD(T)": 9.87}, "Hartree–Fock_orbitals_[binding_eV,kinetic_eV,electrons]": [[10.5, 20.6, 4, "moved to the ionisation energy"], [12.0, 41.3, 2], [14.9, 27.3, 2], [14.9, 33.4, 2], [15.3, 26.0, 2], [15.8, 27.7, 2], [17.3, 35.3, 2], [18.5, 27.9, 2], [19.5, 31.8, 2], [24.5, 38.8, 2], [26.8, 37.9, 2], [30.4, 349.5, 10], [34.4, 50.0, 2], [121.6, 166.8, 6], [177.6, 88.6, 2], [307.0, 435.9, 4], [425.0, 601.9, 2]], "BEB_cross_section_Å²": {"10 eV": 0.0495, "12 eV": 0.76, "15 eV": 1.95, "20 eV": 4.49, "30 eV": 8.28, "50 eV": 11.4, "70 eV": 12.1, "100 eV": 11.8, "200 eV": 9.44, "500 eV": 5.71, "1000 eV": 3.54}, "its_peak": {"eV": 74, "Å²": 12.1}, "BEB_rate_coefficient_for_Maxwellian_electrons_m³_per_s": {"kT = 2 eV": {"value": 3.6e-16, "with_the_methods'_highest_and_lowest_ionisation_energies": [3.6e-16, 4.4e-16]}, "kT = 3 eV": {"value": 2.8e-15, "with_the_methods'_highest_and_lowest_ionisation_energies": [2.7e-15, 3.1e-15]}, "kT = 5 eV": {"value": 1.7e-14, "with_the_methods'_highest_and_lowest_ionisation_energies": [1.7e-14, 1.8e-14]}, "kT = 10 eV": {"value": 8.5e-14, "with_the_methods'_highest_and_lowest_ionisation_energies": [8.5e-14, 8.9e-14]}}, "on_G₀W₀'s_levels": {"G₀W₀_levels_[binding_eV,kinetic_eV,electrons,make-up]": [[10.0, 22.8, 4, "62% H 1s, 34% Ga 4p"], [11.1, 45.0, 2, "49% N 2p, 27% H 1s"], [14.2, 33.5, 2, "54% C 2p, 33% H 1s"], [14.3, 31.2, 2, "41% H 1s, 37% C 2p"], [14.5, 24.3, 2, "42% H 1s, 29% Ga 4s"], [15.0, 28.3, 2, "60% C 2p, 37% H 1s"], [16.3, 36.7, 2, "46% C 2p, 31% N 2p"], [17.1, 27.6, 2, "37% C 2p, 27% N 2p"], [18.1, 33.2, 2, "36% N 2p, 32% C 2p"], [22.2, 43.8, 2, "35% H 1s, 27% C 2s"], [24.1, 117.4, 2, "37% C 2s, 25% Ga 3d"], [24.7, 280.6, 2, "77% Ga 3d"], [24.7, 347.7, 8, "98% Ga 3d"], [29.7, 48.8, 2, "48% N 2s"], [103.8, 165.7, 6, "100% Ga 3p", "DFT's"], [154.7, 87.9, 2, "99% Ga 3s", "DFT's"], [280.9, 435.5, 4, "99% C 1s", "DFT's"], [393.9, 601.4, 2, "100% N 1s", "DFT's"]], "BEB_cross_section_Å²": {"12 eV": 0.708, "15 eV": 1.97, "20 eV": 4.8, "30 eV": 8.88, "50 eV": 12.2, "70 eV": 12.9, "100 eV": 12.6, "200 eV": 10.1, "500 eV": 6.18, "1000 eV": 3.85}, "its_peak": {"eV": 74, "Å²": 12.9}, "BEB_rate_coefficient_for_Maxwellian_electrons_m³_per_s": {"kT = 2 eV": 3.5e-16, "kT = 3 eV": 2.8e-15, "kT = 5 eV": 1.8e-14, "kT = 10 eV": 9e-14}, "agreement": "Its first level, at 10.02 eV, is 1% above ωB97M-V's vertical ionisation energy without its spin–orbit shift. Its peak is 7% above that on Hartree–Fock's levels, and its rate at kT = 3 eV is within 1% of theirs."}, "in_ωB97M-V": {"dipole_moment_D": 4.91, "mean_polarisability_Å³": 10.5}, "atoms_in_ωB97X-D3(BJ)_Å": "Ga 0.000 0.000 0.000; H -0.630 1.143 -0.899; H -0.966 -1.145 0.516; H 1.517 -0.380 -0.253; C 0.788 0.204 2.862; N 0.253 1.080 1.808; C 1.090 2.269 1.586; H 0.106 -0.644 3.007; H 0.920 0.744 3.815; H 1.761 -0.186 2.531; H -0.682 1.378 2.069; H 0.625 2.901 0.817; H 2.072 1.941 1.216; H 1.228 2.852 2.513", "run_times": ["ωB97X-D3(BJ) relaxations of a neutral species, with its vibrations, and its single points in four functionals and with spin–orbit coupling, and its ions at that structure, its Hartree–Fock orbitals and its dipole in small fields, in PySCF (14 atoms): 571 s on 4 vCPUs (AMD EPYC).", "ωB97X-D3(BJ) single points of a neutral and its cation, with the neutral's Hartree–Fock orbitals and G0W0 levels, in PySCF (14 atoms): 80 s on 4 vCPUs (Intel Xeon)."]}